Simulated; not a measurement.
{"formula": "Cs2TlAlH6", "space_group": "Fm-3m", "property": "effective masses", "method": {"name": "r²SCAN without spin–orbit coupling or phonons, as the bare bands' conductivity masses, averaged over each edge's carriers at 300 K", "program": "The DFT code and BoltzTraP2 26.3.1", "known_error": "In our tests against HSE06 with spin–orbit coupling, r²SCAN's mean masses were 8% off for the electrons of 12 semiconductors and 13% off for the holes of nine, which were mostly too light."}, "notes": ["The distance to the next band is the least at one k-point, among the states within 0.1 eV of the edge.", "Spin–orbit coupling on its heavy atoms can change the masses markedly.", "The remaining notes are on the crystal's structure and ground state.", "The gap in r²SCAN is typically 20 to 30% too narrow, by our tests.", "With spin–orbit coupling a gap in r²SCAN is usually too narrow, so it needn't be nearer the real one than the gap without."], "structure": {"cell": {"a": 8.831}, "sites": [["Cs", "8c", 0.25, 0.25, 0.25], ["Tl", "4a", 0, 0, 0], ["Al", "4b", 0.5, 0.5, 0.5], ["H", "24e", 0.2983, 0, 0]], "relaxed_in": "r²SCAN", "starting_structure": "a calculated one from the Materials Project"}, "values": {"electron_mass_mₑ": 0.55, "electron_density_of_states_mass_mₑ": 1.6, "effective_density_of_conduction_states_at_300_K_per_cm3": 5.1e+19, "conduction_bottom_at": "L", "distance_to_the_next_conduction_band_eV": 1.99, "hole_mass_mₑ": 0.4, "hole_density_of_states_mass_mₑ": 1.1, "effective_density_of_valence_states_at_300_K_per_cm3": 3e+19, "valence_top_at": "X", "distance_to_the_next_valence_band_eV": 1.02}, "ground_state": {"method": "r²SCAN", "program": "dft", "energy_above_hull_meV_per_atom": 63, "magnetic_order": "none"}, "run_times": {"this_property": ["r²SCAN single point with band energies, 2 runs (10 atoms, 4×4×4 k-mesh): 8 s (bands at 20 k-points) and 9 s (bands at 109 k-points) on 4 vCPUs (Intel Xeon).", "r²SCAN single point with band energies, 4 runs (10 atoms, 4×4×4 k-mesh): from 4 s (bands at 222 k-points) to 10 s (bands at 320 k-points) on 16 vCPUs (Intel Xeon), summing to 28 s.", "BoltzTraP2, band interpolation and Boltzmann transport (10 atoms, 2 bands, 514 irreducible k-points): 12 s on 4 vCPUs (Intel Xeon).", "Together these used 9.4 vCPU-minutes."]}}